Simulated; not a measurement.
{"formula": "Sc2Pt3", "space_group": "Fdd2", "property": "orbital make-up of the electronic states", "method": {"name": "r²SCAN, with Löwdin's projections of the states", "program": "our DFT code", "known_error": "In our tests on 61 crystals, our DFT code and VASP agreed within 0.05 eV on a centre and 1 point on a share nine times in ten, but another choice of orbitals often changes a share by 10 to 60% of itself, and typically moves a centre by 0.1 eV, or by 0.3 for an early metal's d and 0.7 for a metal's p."}, "notes": ["Our DFT code projects the states on free atoms' orbitals, made orthogonal by Löwdin's method, and our own script averages over energy, so counts and shares are approximate.", "A shell's centre is the mean energy of the middle 80% of its filled states, over all its element's atoms, and its marks are the means around their 10% and 90% points. Its count includes its share of the bonds, so a formally empty shell has one too.", "Energies are from the Fermi level, and states are counted down to −12 eV, or −17 for Sc 3d. A shell may have gaps between its marks, so its centre is a mean and needn't be a level. Weight in a distant band can pull a mark far out, and the centre too.", "Densities of states are of both spins, and are converged to about 5%, except beside narrow peaks and in dips. Those at the Fermi level are averaged over about 0.1 eV, so beside a steep edge they take in its tail.", "The rest of the states lies in shells that aren't named, such as most elements' outer s, or in no orbital, as between the atoms. Most metals' empty p shells aren't projected on, so their neighbours' counts and shares take in part of that weight.", "The d shell of Sc is wide enough to take in part of the neighbours' states, so its weight in the filled states and at the Fermi level can be too high.", "These states are calculated without spin–orbit coupling, which would split Pt 5d."], "structure": {"cell": {"a": 9.57, "b": 13.563, "c": 5.363}, "sites": [["Sc", "16b", 0.0569, 0.1968, 0], ["Pt", "8a", 0, 0, 0.0911], ["Pt", "16b", 0.0462, 0.1155, 0.5119]], "relaxed_in": "r²SCAN", "starting_structure": "a calculated one from the Alexandria database"}, "values": {"filled_shells": {"Sc 3d": {"electrons_per_atom": 1.8, "centre_eV": -2.93, "lower_mark_eV": -5.4, "upper_mark_eV": -0.5}, "Pt 5d": {"electrons_per_atom": 9.0, "centre_eV": -3.55, "lower_mark_eV": -5.3, "upper_mark_eV": -1.7}}, "states_at_the_fermi_level_per_eV_per_atom": 0.38, "mean_states_per_eV_per_atom_in_ranges_from_the_fermi_level": {"−1.5 to 0 eV": 0.47, "−0.3 to 0 eV": 0.37, "0 to 0.3 eV": 0.46, "0 to 1.5 eV": 0.67}, "shares_at_the_fermi_level_percent": {"Sc 3d": 44, "Pt 5d": 23, "the rest": 33}, "states_at_the_fermi_level_per_eV_per_atom_of_its_element": {"Sc 3d": 0.41, "Pt 5d": 0.14}}, "ground_state": {"method": "r²SCAN", "program": "our DFT code", "energy_above_hull_meV_per_atom": 70, "magnetic_order": "none"}, "notes_on_the_results": {"notes": ["Within 1.5 eV of the Fermi level the density of states, per eV and atom and averaged over about 0.1 eV, is highest (1.02) at +1.45 eV. Within 1.5 eV of the Fermi level it is lowest (0.35) at −0.10 eV."]}, "run_times": {"this_property": ["Our DFT code, r²SCAN single point with density of states (10 atoms, 8×8×8 k-mesh, 15×15×15 k-mesh for the density of states): 3.0 min on 16 vCPUs (Intel Xeon)."]}}